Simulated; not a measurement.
{"formula": "MnGeO3", "space_group": "R-3", "property": "dielectric response", "method": {"name": "PBEsol+U (U = 3.9 eV on Mn) perturbation theory, at 0 K, in its magnetic order", "program": "dft", "known_error": "In our tests of PBEsol on magnetic insulators, nearly all with a U, the electronic permittivity was typically 17% above the measured one (17 crystals, whose mean errors ran from 5 to 40%), and the static one typically 15% off, mostly too high, and at worst by about 43% (19, many measured at room temperature)."}, "notes": ["The indices and the reflectance, at normal incidence, hold well below the gap and above the vibrations, and the polarisability is by Clausius and Mossotti's relation. A single permittivity is a mean over directions, and the single index and the reflectance follow from the mean electronic permittivity. The principal indices are listed lowest first, and the birefringence is their spread.", "Tensors have x along a and y in the plane of a and b, and a Born tensor is that of the atom at its site's listed position, with a row for each direction of the field.", "The listed frequencies are harmonic, at Γ and transverse, with each degenerate set given once. Stability away from Γ wasn't calculated.", "The remaining notes are on the crystal's structure and ground state.", "The measured crystal that matches it was made under high pressure, and may be only metastable at normal pressure.", "In our tests on oxides of divalent Mn or Ni, the gap in r²SCAN with a U was mostly too narrow, by up to 1.8 eV.", "r²SCAN+U can choose the wrong magnetic order, or give one to a crystal that really has none."], "structure": {"cell": {"a": 5.021, "c": 14.395}, "sites": [["Mn", "6c", 0, 0, 0.1363], ["Ge", "6c", 0, 0, 0.3427], ["O", "18f", 0.0128, 0.3824, 0.9261]], "relaxed_in": "r²SCAN+U (U = 1.7 eV on Mn)", "starting_structure": "a measured one from the Crystallography Open Database"}, "values": {"static_permittivity": 13.7, "electronic_permittivity": 4.38, "ionic_permittivity": 9.3, "refractive_index": 2.09, "principal_refractive_indices": [2.062, 2.109, 2.109], "birefringence": 0.047, "reflectance_below_the_gap": 0.125, "electronic_polarisability_Å3_per_formula_unit": 6.67, "static_permittivity_tensor": [[12.8, 0, 0], [0, 12.8, 0], [0, 0, 15.4]], "electronic_permittivity_tensor": [[4.45, 0, 0], [0, 4.45, 0], [0, 0, 4.25]], "born_charges_e": [{"site": "Mn", "mean": 2.48, "tensor": [[2.39, 0.04, 0], [-0.04, 2.39, 0], [0, 0, 2.66]]}, {"site": "Ge", "mean": 3.89, "tensor": [[4.14, -0.07, 0], [0.07, 4.14, 0], [0, 0, 3.38]]}, {"site": "O", "mean": -2.12, "tensor": [[-2.28, -0.22, 0.34], [-0.24, -2.08, -0.24], [0.4, -0.31, -2.01]]}], "infrared_active_frequencies_cm-1": [198, 201, 322, 396, 453, 497, 532, 619], "permittivity_that_each_adds": [2.78, 0.73, 2.47, 0.02, 2.29, 0.89, 0.1, 0.02], "other_optical_frequencies_cm-1": [154, 193, 212, 279, 338, 381, 426, 565, 660, 670], "highest_polar_longitudinal_frequency_cm-1": 677}, "measured": ["Measured on MnGeO3 (orthopyroxene (enstatite type), Pbca): refractive index 1.826 (single crystal, at 589 nm, least principal value).", "Measured on MnGeO3 (orthopyroxene (enstatite type), Pbca): refractive index 1.834 (single crystal, at 589 nm, greatest principal value)."], "ground_state": {"method": "r²SCAN+U", "program": "dft", "energy_above_hull_meV_per_atom": 0, "magnetic_order": "antiferromagnetic"}, "notes_on_the_results": {"notes": ["Perturbation theory here doesn't take r²SCAN+U with spin, so the crystal was relaxed again in PBEsol+U, with a U of 3.9 eV on Mn. These results are for that crystal, and the structure that is given is the one from which it began. The new cell is 0.7% larger, and its gap on the k-mesh is 2.18 eV.", "Of the 9.30 that the ions add to the mean permittivity, 2.78 comes from the vibration at 198 cm⁻¹ (kinetic energy 59% Mn and 35% O), 2.47 from that at 322 cm⁻¹ (84% O and 15% Ge) and 2.29 from that at 453 cm⁻¹ (85% O and 14% Ge). The polar vibrations' mean frequency, weighted by what each adds and taken over inverse squares, is 270 cm⁻¹.", "The lowest optical vibration's kinetic energy is 79% Mn and 19% Ge, and the highest one's 100% O.", "The structure's symmetry forbids piezoelectricity."]}, "run_times": {"this_property": ["PBEsol+U single point, 2 runs (10 atoms, spin-polarised): 12 s (98 k-points) and 17 s (432 k-points) on 4 vCPUs.", "PBEsol+U relaxation (10 atoms, 98 k-points, spin-polarised, 7 steps): 42 s on 4 vCPUs (Intel Xeon).", "PBEsol+U single point with band energies (10 atoms, 432 k-points, bands at 91 k-points, spin-polarised): 23 s on 16 vCPUs (Intel Xeon).", "PBEsol+U single point with band energies, 2 runs (10 atoms, 432 k-points, spin-polarised): 33 s (bands at 7 k-points) and 38 s (bands at 10 k-points) on 4 vCPUs (Intel Xeon).", "PBEsol+U DFPT Γ-point phonons, permittivity and Born charges with their ground state (10 atoms, 162 k-points, 648-point k-mesh for the field's response in a reduced basis, spin-polarised): 3.1 min on 16 vCPUs (AMD EPYC).", "Together these used 65 vCPU-minutes."]}}